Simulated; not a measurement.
{"step": "CoCl2* + B* → CoCl* + BCl*", "face": "Co(0001)", "about": "Part of a network of reactions for the thermal atomic layer deposition of Co on itself. The slab was cut from the crystal at rev-vdW-DF2's lattice (a = 2.478, c = 4.003 Å), and is 6.0 Å thick, with its lowest 50% of atoms held. It's a magnet in rev-vdW-DF2, with up to 1.7 μB on an atom, and the learned potentials that proposed its structures take no spin. In rev-vdW-DF2's tests of this slab with Cl, CO and an adatom, a finer k-mesh than the energies' moved an energy of adsorption by up to 0.02 eV (1.2%), a wider cell (where the site was the same) by 0.01 eV (0.7%), and more held layers by 0.02 eV (0.9%), where the percentages are of those energies' mean size. r²SCAN+rVV10 makes the clean slab a stronger magnet than rev-vdW-DF2 does (1.80 μB an atom against 1.67), and can stand apart on it: counted from CH₄ and H₂, it puts a C atom 0.67 eV higher, against at most 0.13 on the pure metals without spin.", "method": "Plane-wave PAW DFT in our DFT code. rev-vdW-DF2 made the structures and vibrations, from starts that learned potentials proposed, and r²SCAN+rVV10, optB88-vdW and RPBE are single points on those structures. optB88-vdW is close kin to rev-vdW-DF2, so their agreement shows little, and RPBE has no dispersion, so it binds large fragments too weakly. A star marks what is adsorbed. Each fragment is alone in its cell on a clean face, where a film that grows is crowded and rough. Energies are electronic, with no zero-point energy unless they say so. The slab is Co64, with its lowest 32 atoms held, in a cell of 0.85 nm² by 22.5 Å, with a dipole correction. Its k-mesh is 2×2 shifted for structures and 3×3 shifted for energies, which are extrapolated from a Gaussian smearing of 0.2 eV. Each energy had a search for lower electronic states. rev-vdW-DF2's also tested for a magnet, and the other methods have spin only where it found one. Wavenumbers are with the slab held still, so by the reduced mass the stretch of a bond to one of its atoms is too low, by up to about half where that atom is much the lighter. Reactants and products are each at their lowest found, and apart, from runs that aren't among those timed here. For a metal complex that any cycle doses, a whole silane, H2, O2, O3 and N2O, that is only among the forms in which it lands from the gas. Atoms count as bonded within 1.22 times the sum of their covalent radii plus 0.1 Å, and hollows of different stacking aren't told apart.", "search": "The learned potential PET-MAD began 18 scans and 40 guesses with the bonds half made, and refined the lowest. Another learned potential climbed from 32 copies of the lowest tops. DFT tried 2 of the lowest paths, and a lower one may exist. Moves between sites and conformers are taken to be faster than the step. One calculator jumped between all these structures, which is the likely cause of any warning on its trajectory's energy.", "known_errors": ["Against 15 barriers of small molecules on Ru, Rh, Ir and NiAl, derived from measurements (three are those of functionals that match molecular beams, one of them RPBE), the mean absolute error was 0.41 eV (46% of the mean size) in rev-vdW-DF2, 0.50 (55%) in r²SCAN+rVV10, 0.35 (39%) in optB88-vdW and 0.16 (18%) in RPBE. On average rev-vdW-DF2 put the 7 from the gas 0.56 eV (77%) too low, the 5 splittings on the surface 0.29 eV (31%) too low and the 3 recombinations 0.28 eV (22%) too high. In rev-vdW-DF2, 29 differences between them of over 0.2 eV (0.87 on average) were 58% off, and 86% had the right sign. So rev-vdW-DF2 missed our pass mark (0.2 eV and 25%, with differences under 50% off and 85% right in sign). RPBE met it. Trends between faces are barely tested. No measured case had a halogen, a precursor or a large ligand, or was on Mo or a silicide.", "In all 26 whole reactions that were checked against tabulated enthalpies (of metal halides, carbonyls and RuO₄), all four methods put the way from the gaseous precursor to the film too far uphill, by a mean 1.6 to 1.9 eV a molecule (47% to 57% of the mean size). Their spread doesn't show this error, and how it's shared among the steps is unknown.", "A random 162 steps were searched again on PET-MAD alone, about three times as hard and from another seed. In rev-vdW-DF2 its top was over 0.1 eV lower (about 14% of a typical barrier) in 24, and that much higher in 11. Only 10 of the lower ones were converged saddles that lead to the products, and those were at most 0.5 eV lower.", "As a test of the program alone, VASP made r²SCAN+rVV10 single points on the same structures for 1099 steps of smaller fragments without spin. Its barriers differed from our DFT code's by a mean 0.004 eV (0.6% of their mean size), and by at most 0.03."], "outcome": "The top is a saddle that was converged on DFT's forces, with a negative curvature along its mode. DFT relaxations from its two sides gave the structures before and after it. Those could stop at 0.05 eV/Å, so either may be a shelf and no true minimum. It's the highest point of a path of several stages, not all of which DFT followed.", "top_above_the_reactants_eV": {"r²SCAN+rVV10": 0.34, "optB88-vdW": 0.42, "RPBE": 0.39}, "reaction_energy_eV": {"rev-vdW-DF2": -0.17, "r²SCAN+rVV10": -0.35, "optB88-vdW": -0.21, "RPBE": -0.78, "range": "0.61 eV, 162% of their mean size (0.18 eV without RPBE)", "signs": "agree"}, "rates": {"about": "By transition-state theory, at kT/h over the highest in free energy of the top and the two sides, with no tunnelling, diffusion or count of equivalent paths. Where two fragments meet, a constant is per site, and is to be multiplied by both coverages. The adsorbate's atoms vibrate harmonically on a rigid slab, with imaginary modes and those under 50 cm⁻¹ raised to that, which understates the entropy of what is loosely bound.", "°C": [200, 300, 400], "forward": {"rev-vdW-DF2_zero_point_change_to_the_top_eV": -0.01, "rev-vdW-DF2_prefactor_over_the_top_at_300_°C_per_s": "2.4e+12", "log10_rate_constant_per_s": {"rev-vdW-DF2": [8.2, 8.9, 9.4], "r²SCAN+rVV10": [8.8, 9.5, 9.9], "optB88-vdW": [8.0, 8.8, 9.4], "RPBE": [8.3, 9.0, 9.5], "range": [0.8, 0.7, 0.5], "range_without_RPBE": [0.8, 0.7, 0.5]}}, "backward": {"rev-vdW-DF2_zero_point_change_to_the_top_eV": -0.01, "rev-vdW-DF2_prefactor_over_the_top_at_300_°C_per_s": "4.6e+11", "log10_rate_constant_per_s": {"rev-vdW-DF2": [5.6, 6.6, 7.4], "r²SCAN+rVV10": [4.3, 5.6, 6.5], "optB88-vdW": [5.1, 6.2, 7.0], "RPBE": [-0.7, 1.4, 2.9], "range": [6.3, 5.2, 4.5], "range_without_RPBE": [1.3, 1.0, 0.9]}}}, "in_rev-vdW-DF2": {"apart": {"CoCl2*": "Co to 4 Co; Cl to 1 Co (×2)", "B*": "B to 3 Co", "CoCl*": "Co to 3 Co", "BCl*": "B to 3 Co"}, "along_the_path": {"before": {"eV_against_the_top_on_the_structures_mesh": -0.13, "parting_Co1–Cl2_Å": 2.24, "forming_Cl2–B4_Å": 3.49, "bonded": "Co to 4 Co; Cl to 2 Co; Cl to 1 Co; B to 4 Co"}, "top": {"eV_against_the_top_on_the_structures_mesh": 0.0, "parting_Co1–Cl2_Å": 2.17, "forming_Cl2–B4_Å": 2.54, "bonded": "Co to 4 Co; Cl to 1 Co (×2); B to 3 Co"}, "after": {"eV_against_the_top_on_the_structures_mesh": -1.0, "parting_Co1–Cl2_Å": 2.45, "forming_Cl2–B4_Å": 1.82, "bonded": "Co to 4 Co; Cl to 2 Co; B to 3 Co"}}, "at_the_top": {"bonds_to_the_slab_Å": {"Co1–Co(s)": [2.25, 2.28, 2.67, 2.81], "Cl2–Co(s)": [2.48], "Cl3–Co(s)": [2.3], "B4–Co(s)": [1.84, 1.85, 2.01]}, "own_bonds_Å": {"Co1–Cl2": 2.17, "Co1–Cl3": 2.18}, "bader_charge_e": -0.47, "bader_charges_e": {"Co1": 0.48, "Cl2": -0.47, "Cl3": -0.5, "B4": 0.02}, "work_function_eV": {"clean": 5.21, "with_it": 5.29}, "d_band_centre_of_the_bonded_atoms_when_clean_eV": -1.39, "moment_of_the_cell_μB": {"clean": 106.89, "with_it": 106.88}, "largest_move_of_a_slab_atom_Å": 0.19, "wavenumbers_cm-1": "49i 44 62 125 133 176 190 233 265 350 492 536", "structure_Å": "Co1 0.00 0.00 1.84; Cl2 1.82 -0.88 2.64; Cl3 -1.83 1.03 2.42; B4 1.94 -2.94 1.16; Co(s) -1.79 0.98 0.12; Co(s) -0.59 -1.23 0.01; Co(s) 0.73 1.02 -0.03; Co(s) 1.94 -1.18 0.19; Co(s) 0.58 -3.38 -0.01; Co(s) 3.29 -3.36 -0.01"}}, "run_times": ["a search for a fragment's poses with the learned potential PET-MAD (67 atoms): 636 s on 16 vCPUs (Intel Xeon).", "a search for a step's saddles with the learned potential PET-MAD (68 atoms): 2,031 s on 16 vCPUs (AMD EPYC).", "rev-vdW-DF2 search for a saddle and its ends in our DFT code, with the learned potential PET-MAD choosing the steps (68 atoms): 2,682 s on 16 vCPUs (AMD EPYC).", "rev-vdW-DF2 relaxation of a slab in our DFT code (64 atoms): 82 s on 16 vCPUs (Intel Xeon).", "rev-vdW-DF2 single point on a slab in our DFT code, with a search for lower electronic states, 3 runs (64 to 68 atoms): 138 to 294 s each on 16 vCPUs (AMD EPYC, Intel Xeon).", "r²SCAN+rVV10 single point on a slab in our DFT code, with a search for lower electronic states, 2 runs (64 to 68 atoms): 241 to 480 s each on 16 vCPUs (AMD EPYC).", "optB88-vdW single point on a slab in our DFT code, with a search for lower electronic states, 2 runs (64 to 68 atoms): 198 to 277 s each on 16 vCPUs (AMD EPYC, Intel Xeon).", "RPBE single point on a slab in our DFT code, with a search for lower electronic states, 2 runs (64 to 68 atoms): 124 to 128 s each on 16 vCPUs (AMD EPYC).", "searches for saddles and their ends with a learned potential, and not DFT (68 atoms): 15 s on one shared H100.", "rev-vdW-DF2 force constants of an adsorbate by finite differences in our DFT code (68 atoms): 1,274 s on 16 vCPUs (Intel Xeon)."]}